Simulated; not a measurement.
{"formula": "CePdBi", "space_group": "F-43m", "property": "quasiparticle band gap", "method": {"name": "G₀W₀ from HSE06, without phonons or spin–orbit coupling", "program": "VASP 6.6.1", "known_error": "In our one test on a compound of trivalent cerium, Ce₂O₃, G₀W₀ lay 0.8 eV under the measured optical gap from r²SCAN, and 0.2 above it from HSE06."}, "notes": ["Whether the gap is direct is judged in the zone of the magnetic cell, which is twice as large as the crystal's primitive cell and folds its bands.", "VASP gives the quasiparticle levels, in the ground state's magnetic order, and our own scripts extrapolate them in k-points and basis and interpolate them between k-points.", "The remaining notes are on the crystal's structure and ground state.", "r²SCAN leaves the 4f electron of trivalent Ce at the Fermi level, which can make an insulator a metal. A partly filled 4f shell has several states in r²SCAN, and a calculation can end in one that is up to 0.1 eV per atom above the lowest.", "r²SCAN+rVV10 can choose the wrong magnetic order, or give one to a crystal that really has none."], "caution": "The crystal's structure or ground state is in some doubt; see the notes after the results.", "structure": {"cell": {"a": 6.827}, "sites": [["Ce", "4a", 0, 0, 0], ["Pd", "4c", 0.25, 0.25, 0.25], ["Bi", "4b", 0.5, 0.5, 0.5]], "relaxed_in": "r²SCAN+rVV10", "starting_structure": "a calculated one from the Materials Project"}, "values": {"band_gap_eV": 0.49, "gap_type": "indirect", "least_direct_gap_eV": 0.85, "numerical_error_eV": 0.12, "band_gap_with_spin_orbit_eV": null, "band_gap_in_HSE06_eV": 0.54, "quasiparticle_weight_at_valence_top": 0.78, "quasiparticle_weight_at_conduction_bottom": 0.77}, "ground_state": {"method": "r²SCAN+rVV10", "program": "our DFT code", "energy_above_hull_meV_per_atom": 0, "band_gap_eV": 0.44, "band_gap_with_spin_orbit_eV": 0.32, "magnetic_order": "antiferromagnetic", "kind_of_order_is_decided_in_this_method": false}, "notes_on_the_results": {"notes": ["In r²SCAN+rVV10 the valence-band top lies elsewhere.", "By their charge within the atoms' spheres, the states at the top are 17% Ce d and 12% Bi p, and those at the bottom 23% Pd d and 17% Ce d. At the top and the bottom, most of the charge lies between the spheres. In these runs HSE06's own gap is 0.54 eV. The electrons' permittivity ε∞, in the RPA on HSE06's orbitals, is 28.6 on the finest mesh, and 35.7 on the one before. The quasiparticles' weights Z are 0.78 at the top and 0.77 at the bottom.", "Convergence: meshes of 8 and 16 k-points, with the screening and the empty bands cut off at 100 eV, put the two edge states 0.48 eV apart. Extrapolating the mesh changes that by +0.01 eV, and extrapolating the basis by 0.00 eV. These steps are numerical, and only their sum is G₀W₀'s gap. The basis's effect was found by G₀W₀ from r²SCAN+U on a coarse mesh, with cutoffs of up to 350 eV, and carried to these states by a fit on their orbitals. The gap's numerical error is about ±0.12 eV, mostly from the basis.", "Spin–orbit coupling isn't added, since that is set up here only for d shells.", "Spin–orbit coupling on Ce could move the gap by tenths of an eV or more, either way. In our one test against measurement with Ce³⁺, G₀W₀ gave Ce₂O₃ a gap of 1.6 eV from r²SCAN and 2.6 from HSE06, where its optical gap is 2.4 (as listed by Petit et al., 2005, arXiv:cond-mat/0503667). Spin–orbit coupling on Bi can narrow the gap by tenths of an eV or more where its p or d states form a band edge, above all a degenerate one.", "The remaining notes are on the crystal's structure and ground state.", "The magnetic order is undecided, since the lowest states are too close to rank with confidence.", "The gap depends on the order: in r²SCAN+rVV10 and on the same k-points, another state, with a net moment of 1.0 μB per formula unit, has a gap that is 0.14 eV narrower."]}, "run_times": {"this_property": ["Our DFT code, HSE06 single point with band energies, 2 runs (6 atoms, 49 k-points, bands at 4 k-points, spin-polarised): 83 s to 1.7 min each on 16 vCPUs (AMD EPYC).", "Our DFT code, PBEsol+U single point, 3 runs (6 atoms, 25 k-points, spin-polarised): 6 to 11 s each on 4 vCPUs (AMD EPYC), summing to 27 s.", "Our DFT code, PBEsol+U search for the lowest filling of the orbitals (6 atoms, 25 k-points, spin-polarised, light settings): 8 s on 4 vCPUs (AMD EPYC)."]}}